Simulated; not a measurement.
{"formula": "LaSBr", "space_group": "P2_1/c", "property": "spin–orbit splittings at the band edges", "method": {"name": "r²SCAN with spin–orbit coupling", "program": "dft", "known_error": "In our tests on 11 semiconductors with no atom heavier than tellurium, r²SCAN's split-off energies were typically 5% under the measured ones (in Carrier and Wei, arXiv:cond-mat/0403409), while its gaps are usually too narrow, and its spin splittings have had only one test against measurement (Sakano et al., arXiv:1205.3005)."}, "notes": ["The bands, and so the gap, were made self-consistent with spin–orbit coupling, with no atom moved.", "The crystal has an inversion, which with time reversal keeps every level twofold, so no band's spins are split.", "Coordinates of k are in the reciprocal axes of the conventional cell.", "The remaining notes are on the crystal's structure and ground state.", "The gap in r²SCAN+rVV10 is typically 20 to 30% too narrow, by our tests."], "values": {"r²SCAN_gap_without_the_coupling_eV": 3.05, "r²SCAN_gap_with_the_coupling_eV": 3.05, "valence_top_at": "near k = (0.46, 0.25, 0)", "conduction_bottom_at": "Γ", "valence_spin_splitting_meV": 0, "valence_spin_splitting_coefficient_α_eV_Å": 0, "conduction_spin_splitting_meV": 0, "conduction_spin_splitting_coefficient_α_eV_Å": 0}, "structure": {"cell": {"a": 7.112, "b": 7.191, "c": 6.985, "beta": 98.98}, "sites": [["La", "4e", 0.185, 0.0334, 0.2876], ["S", "4e", 0.0498, 0.7418, 0.5074], ["Br", "4e", 0.4099, 0.1067, 0.7215]], "relaxed_in": "r²SCAN+rVV10", "starting_structure": "a calculated one from the Open Quantum Materials Database"}, "ground_state": {"method": "r²SCAN+rVV10", "program": "dft", "energy_above_hull_meV_per_atom": 0, "magnetic_order": "none"}, "notes_on_the_results": {"notes": ["Without the coupling, neither edge is a threefold level that lies clear of the other bands, so no split-off energy is given."]}, "run_times": {"this_property": ["r²SCAN single point, 2 runs (12 atoms): 11 s (36 k-points) and 23 s (120 k-points) on 4 vCPUs (Intel Xeon).", "r²SCAN single point with band energies (12 atoms, 36 k-points, bands at 89 k-points): 6 s on 16 vCPUs (AMD EPYC).", "r²SCAN single point with band energies (12 atoms, 36 k-points, bands at 38 k-points): 22 s on 4 vCPUs (Intel Xeon).", "r²SCAN+SOC single point with band energies (12 atoms, 36 k-points, with a search for the band edges over many further k-points): 28 s on 16 vCPUs (Intel Xeon).", "Together these used 13 vCPU-minutes."]}}